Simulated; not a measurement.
{"formula": "CaIn2O4", "space_group": "Fd-3m", "property": "elastic stiffness", "method": {"name": "r²SCAN, from the stresses under strains of about 1% with the atoms relaxed, at 0 K", "program": "dft", "known_error": "In our tests of r²SCAN on semiconductors and insulators without moments, the bulk modulus was typically 6% from the measured one (167 crystals), and the shear modulus 4%, mostly too high (57)."}, "notes": ["The constants are the independent ones, in Voigt's notation.", "The first three moduli are a polycrystal's, as Hill's means of Reuss's and Voigt's bounds, and they give the sound speeds and the Debye temperature. The hydrostatic bulk modulus is a single crystal's, in the limit of zero pressure. The minimum conductivity is Cahill's estimate of what vibrations alone would carry in the same solid fully disordered, at high temperature, and isn't the crystal's.", "An elastically stable crystal can still have unstable vibrations.", "The remaining notes are on the crystal's structure and ground state.", "The gap in r²SCAN is typically 20 to 30% too narrow, by our tests."], "caution": "The crystal's structure or ground state is in some doubt; see the notes after the results.", "structure": {"origin_choice": 2, "cell": {"a": 9.28}, "sites": [["Ca", "8a", 0.125, 0.125, 0.125], ["In", "16d", 0.5, 0.5, 0.5], ["O", "32e", 0.264, 0.264, 0.264]], "relaxed_in": "r²SCAN", "starting_structure": "a calculated one from the Materials Project"}, "values": {"bulk_modulus_GPa": 137, "shear_modulus_GPa": 41.1, "young_modulus_GPa": 112, "poisson_ratio": 0.36, "elastically_stable": true, "elastic_constants_GPa": {"C11": 167, "C12": 121, "C44": 61.3}, "density_g_per_cm3": 5.55, "hydrostatic_bulk_modulus_GPa": 137, "bulk_modulus_bounds_GPa": [137, 137], "shear_modulus_bounds_GPa": [36.4, 45.8], "universal_anisotropy_index": 1.3, "bulk_over_shear_modulus": 3.32, "young_moduli_along_x_y_z_GPa": [64.3, 64.3, 64.3], "linear_compressibilities_along_x_y_z_per_TPa": [2.44, 2.44, 2.44], "longitudinal_sound_speed_km_per_s": 5.87, "transverse_sound_speed_km_per_s": 2.72, "mean_sound_speed_km_per_s": 3.07, "debye_temperature_K": 376, "minimum_lattice_thermal_conductivity_W_per_m_K": 1.1}, "ground_state": {"method": "r²SCAN", "program": "dft", "energy_above_hull_meV_per_atom": 16, "magnetic_order": "none"}, "notes_on_the_results": {"notes": ["The remaining notes are on the crystal's structure and ground state.", "The crystal lies 16 meV per atom above another structure of this formula, one built by analogy with a form of SrIn₂O₄, in space group Pnma."]}, "run_times": {"this_property": ["r²SCAN relaxation in a fixed cell for the elastic constants, 3 runs (14 atoms, 5×5×5 k-mesh): from 9 s (1 step) to 24 s (3 steps) on 4 vCPUs, summing to 47 s."]}}